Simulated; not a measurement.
{"formula": "Hf2N2Se", "space_group": "P6_3/mmc", "property": "spin–orbit splittings at the band edges", "method": {"name": "r²SCAN with spin–orbit coupling", "program": "our DFT code", "known_error": "In our tests on 11 semiconductors with no atom heavier than tellurium, r²SCAN's split-off energies were typically 5% under the measured ones (in Carrier and Wei, arXiv:cond-mat/0403409), while its gaps are usually too narrow, and its spin splittings have had only one test against measurement (Sakano et al., arXiv:1205.3005)."}, "notes": ["The bands, and so the gap, were made self-consistent with spin–orbit coupling, with no atom moved.", "The crystal has an inversion, which with time reversal keeps every level twofold, so no band's spins are split."], "values": {"r²SCAN_gap_without_the_coupling_eV": 0.95, "r²SCAN_gap_with_the_coupling_eV": 0.91, "valence_top_at": "Γ", "conduction_bottom_at": "K", "valence_spin_splitting_meV": 0, "valence_spin_splitting_coefficient_α_eV_Å": 0, "conduction_spin_splitting_meV": 0, "conduction_spin_splitting_coefficient_α_eV_Å": 0}, "structure": {"cell": {"a": 3.616, "c": 13.185}, "sites": [["Hf", "4f", "1/3", "2/3", 0.0981], ["N", "4f", "1/3", "2/3", 0.5659], ["Se", "2b", 0, 0, 0.25]], "relaxed_in": "r²SCAN", "starting_structure": "a calculated one from the Open Quantum Materials Database"}, "ground_state": {"method": "r²SCAN", "program": "our DFT code", "energy_above_hull_meV_per_atom": 0, "magnetic_order": "none"}, "notes_on_the_results": {"notes": ["Without the coupling, neither edge is a threefold level that lies clear of the other bands, so no split-off energy is given.", "The remaining notes are on the crystal's structure and ground state.", "An estimate puts this formula's other structure higher. It rests on a stored DFT result in VASP's r²SCAN+rVV10, shifted by a fit to the scale of our DFT code's r²SCAN. Only the shift depends on a structure that a learned potential relaxed.", "At its size, the gap in r²SCAN is typically 20 to 40% too narrow, by our tests, and can be under half the real one."]}, "run_times": {"this_property": ["Our DFT code, r²SCAN+SOC single point with band energies (10 atoms, 98 k-points, with a search for the band edges over many further k-points): 13 s on 16 vCPUs (AMD EPYC)."]}}